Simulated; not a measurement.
{"formula": "ZrPtCuZn", "space_group": "F-43m", "property": "orbital make-up of the electronic states", "method": {"name": "r²SCAN, with Löwdin's projections of the states", "program": "our DFT code", "known_error": "In our tests on 61 crystals, our DFT code and VASP agreed within 0.05 eV on a centre and 1 point on a share nine times in ten, but another choice of orbitals often changes a share by 10 to 60% of itself, and typically moves a centre by 0.1 eV, or by 0.3 for an early metal's d and 0.7 for a metal's p."}, "notes": ["Our DFT code projects the states on free atoms' orbitals, made orthogonal by Löwdin's method, and our own script averages over energy, so counts and shares are approximate.", "A shell's centre is the mean energy of the middle 80% of its filled states, over all its element's atoms, and its marks are the means around their 10% and 90% points. Its count includes its share of the bonds, so a formally empty shell has one too.", "In our tests against measurement (in arXiv:1505.05245 and arXiv:2007.11150), r²SCAN put the d states of Zn and Cd 1.6 to 3.2 eV too high.", "Energies are from the Fermi level, and states are counted down to −12 eV, or −17 for Zr 4d and Zn 3d. A shell may have gaps between its marks, so its centre is a mean and needn't be a level. Weight in a distant band can pull a mark far out, and the centre too.", "Densities of states are of both spins, and are converged to about 5%, except beside narrow peaks and in dips. Those at the Fermi level are averaged over about 0.1 eV, so beside a steep edge they take in its tail.", "The rest of the states lies in shells that aren't named, such as most elements' outer s, or in no orbital, as between the atoms. Most metals' empty p shells aren't projected on, so their neighbours' counts and shares take in part of that weight.", "These states are calculated without spin–orbit coupling, which would split Pt 5d."], "structure": {"cell": {"a": 6.315}, "sites": [["Zr", "4a", 0, 0, 0], ["Pt", "4c", 0.25, 0.25, 0.25], ["Cu", "4d", 0.75, 0.75, 0.75], ["Zn", "4b", 0.5, 0.5, 0.5]], "relaxed_in": "r²SCAN", "starting_structure": "a calculated one from the Open Quantum Materials Database"}, "values": {"filled_shells": {"Zr 4d": {"electrons_per_atom": 3.3, "centre_eV": -2.78, "lower_mark_eV": -5.8, "upper_mark_eV": -0.3}, "Pt 5d": {"electrons_per_atom": 9.0, "centre_eV": -3.81, "lower_mark_eV": -5.4, "upper_mark_eV": -2.3}, "Cu 3d": {"electrons_per_atom": 9.7, "centre_eV": -3.2, "lower_mark_eV": -4.2, "upper_mark_eV": -2.4}, "Zn 3d": {"electrons_per_atom": 10.0, "centre_eV": -7.24, "lower_mark_eV": -7.4, "upper_mark_eV": -6.7}}, "states_at_the_fermi_level_per_eV_per_atom": 0.59, "mean_states_per_eV_per_atom_in_ranges_from_the_fermi_level": {"−1.5 to 0 eV": 0.51, "−0.3 to 0 eV": 0.57, "0 to 0.3 eV": 0.65, "0 to 1.5 eV": 0.3}, "shares_at_the_fermi_level_percent": {"Zr 4d": 56, "Pt 5d": 11, "Cu 3d": 9, "the rest": 24}, "states_at_the_fermi_level_per_eV_per_atom_of_its_element": {"Zr 4d": 1.33, "Pt 5d": 0.25, "Cu 3d": 0.22, "Zn 3d": 0.01}}, "ground_state": {"method": "r²SCAN", "program": "our DFT code", "energy_above_hull_meV_per_atom": 96, "magnetic_order": "none"}, "notes_on_the_results": {"notes": ["Within 1.5 eV of the Fermi level the density of states, per eV and atom and averaged over about 0.1 eV, is highest (0.67) at +0.20 eV. It stays above half of that from −1.48 to +0.42 eV. Within 1.5 eV of the Fermi level it is lowest (0.12) at +0.65 eV."]}, "run_times": {"this_property": ["Our DFT code, r²SCAN single point with density of states (4 atoms, 10×10×10 k-mesh, 18×18×18 k-mesh for the density of states): 20 s on 4 vCPUs (AMD EPYC)."]}}